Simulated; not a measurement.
{"formula": "YFe4Al8", "space_group": "I4/mmm", "property": "magnetic ground state among collinear orders", "method": {"name": "r²SCAN", "program": "dft", "known_error": "On metals of V to Ni other than oxides and halides in our tests, it told rightly whether a magnet has a net moment or is an antiferromagnet in 82 of 96, made strong magnets' net moments 14% too large on average, and gave moments to 13 of 22 that have no magnetic order."}, "notes": ["The moments are spins alone, and a site's is that within a sphere whose radius is about 0.4 of its atom's shortest bond.", "A label such as Al1 counts that element's sites, in the structure's order.", "Moments that are too large can reverse the polarisation's sign, as they do in iron.", "In our tests r²SCAN made most magnetic metals' net moments too large, a few by over half. A weak moment can be several times too large, and even a large one may not be real."], "caution": "Some of these results are doubtful; see the notes after them.", "structure": {"cell": {"a": 8.719, "c": 4.997}, "sites": [["Y", "2a", 0, 0, 0], ["Fe", "8f", 0.25, 0.25, 0.25], ["Al", "8i", 0.3416, 0, 0], ["Al", "8j", 0.2775, 0.5, 0]], "relaxed_in": "r²SCAN", "starting_structure": "a calculated one from the Materials Project"}, "values": {"magnetic_order": "ferromagnetic", "kind_of_order_is_decided_in_this_method": true, "net_moment_μB_per_formula_unit": 7.06, "magnetisation_T": 0.43, "site_moments_μB": {"Y": -0.11, "Fe": 2.01, "Al1": -0.04, "Al2": -0.05}, "spin_polarisation_at_fermi_level_percent": -45, "list_of_orders": [{"order": "parallel spins", "energy_meV_per_magnetic_atom": 0}, {"order": "spins opposed in none of the Fe–Fe pairs at 2.50 Å and all at 4.36 Å", "energy_meV_per_magnetic_atom": 6.2}, {"order": "spins opposed in none of the Fe–Fe pairs at 2.50 Å and half at 4.36 Å", "energy_meV_per_magnetic_atom": 6.7}, {"order": "spins opposed in half of the Fe–Fe pairs at 2.50 Å and half at 4.36 Å", "energy_meV_per_magnetic_atom": 104}, {"order": "spins opposed in all of the Fe–Fe pairs at 2.50 Å and all at 4.36 Å", "energy_meV_per_magnetic_atom": 267}]}, "ground_state": {"method": "r²SCAN", "program": "dft", "energy_above_hull_meV_per_atom": 0}, "notes_on_the_results": {"notes": ["By their coarse meshes of k-points, the list's energies can be several meV off.", "The polarisation is averaged over about 0.1 eV, and is negative since it favours the minority spin.", "This is the lowest state found from 15 collinear starts. The list's distances and energies, per Fe, are from rougher runs with fewer k-points, on the structure relaxed from parallel spins. With the two compared states relaxed and with the full k-points, the best other state lies 5.0 meV per Fe higher. The list leaves out further states, from +110 up."]}}